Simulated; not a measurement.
{"formula": "Ag2ZnIn2S5", "space_group": "Cm", "property": "band gap under pressure", "method": {"name": "r²SCAN, from cells of slightly less and more volume with the shape and atoms relaxed, at 0 K", "program": "dft", "known_error": "In our tests of r²SCAN on nine mostly stiff crystals without moments, the gap's dE/d ln V was on average 1.0 eV from the measured one and its dE/dP 7 meV per GPa, though a soft crystal's error per GPa can be many times that."}, "notes": ["The remaining notes are on the crystal's structure and ground state.", "r²SCAN puts Cu's and Ag's filled d levels too high, so such a compound's gap is typically 0.6 to 1.1 eV too narrow, and can close."], "values": {"gap_slope_with_pressure_meV_per_GPa": 31.7, "gap_slope_with_log_volume_eV": -1.97, "least_direct_gap_slope_with_log_volume_eV": -1.96, "hydrostatic_bulk_modulus_GPa": 62.0}, "structure": {"cell": {"a": 20.968, "b": 3.983, "c": 5.85, "beta": 106.11}, "sites": [["Ag", "2a", 0, 0, 0], ["Ag", "2a", 0.2121, 0, 0.2053], ["Zn", "2a", 0.4121, 0, 0.4126], ["In", "2a", 0.6036, 0, 0.6119], ["In", "2a", 0.8095, 0, 0.8001], ["S", "2a", 0.1068, 0, 0.8678], ["S", "2a", 0.3171, 0, 0.0668], ["S", "2a", 0.5037, 0, 0.2748], ["S", "2a", 0.7065, 0, 0.4745], ["S", "2a", 0.9033, 0, 0.6208]], "relaxed_in": "r²SCAN", "starting_structure": "a calculated one, made by putting other elements into a structure from the Materials Project or the Crystallography Open Database and relaxing it with the learned potential PET-OMat"}, "ground_state": {"method": "r²SCAN", "program": "dft", "energy_above_hull_meV_per_atom": 21, "band_gap_eV": 0.6, "magnetic_order": "none"}, "notes_on_the_results": {"notes": ["With 2% less and more volume (steps of 0.02 in ln V), and the shape and atoms relaxed, the pressure changes by +1.30 and −1.18 GPa, which is a bulk modulus of 62.0 GPa. Each 1% of volume changes a by 0.28%, b by 0.36% and c by 0.36%, and the angles too.", "The r²SCAN gap changes by +41 meV when squeezed and by −38 meV when stretched, so dE/d ln V is −1.97 eV and dE/dP is 31.7 meV per GPa.", "The gap stays direct, so the least direct gap has nearly the same slope."]}, "run_times": {"this_property": ["r²SCAN relaxation in a fixed cell, 7 runs (10 atoms, 160 k-points): from 16 s (2 steps) to 71 s (5 steps) on 16 vCPUs, summing to 4.2 min.", "r²SCAN single point with band energies, 3 runs (10 atoms, 96 k-points, bands at 43 k-points): 22 to 24 s each on 4 vCPUs (AMD EPYC), summing to 68 s.", "Together these used 72 vCPU-minutes."]}}